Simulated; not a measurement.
{"formula": "VAuAl", "space_group": "P4/nmm", "property": "magnetic moments under pressure", "method": {"name": "r²SCAN, from cells of slightly less and more volume with the shape and atoms relaxed, at 0 K", "program": "dft", "known_error": "In our tests of r²SCAN on three strongly magnetic metals, the net moment's fall with pressure was within 12% of the measured one in two of them, but three times too small in YFe₂, and in 29 crystals whose d ln m/d ln V was 1 or more, another meta-GGA found no magnetic order in half, and typically differed by a factor of two in the rest."}, "notes": ["r²SCAN can give V, Cr or Mn moments that are too large, or that the real metal lacks, and may then make it far too soft. In one test, on ten metals in which a third or more of the atoms were of those elements and had at least 1 μB, three bulk moduli were 24 to 43% below the measured ones, and the rest within 18%.", "The values leave out spin–orbit coupling."], "caution": "The crystal's structure or ground state is in some doubt; see the notes after the results.", "structure": {"origin_choice": 2, "cell": {"a": 3.202, "c": 8.977}, "sites": [["V", "2c", 0.25, 0.25, 0.0625], ["Au", "2c", 0.25, 0.25, 0.3878], ["Al", "2c", 0.25, 0.25, 0.7635]], "relaxed_in": "r²SCAN", "starting_structure": "a calculated one from the Alexandria database"}, "values": {"log_moment_slope_with_log_volume": 7.57, "hydrostatic_bulk_modulus_GPa": 118}, "ground_state": {"method": "r²SCAN", "program": "dft", "energy_above_hull_meV_per_atom": 67, "magnetic_order": "antiferromagnetic"}, "notes_on_the_results": {"notes": ["With 2% less and more volume (steps of 0.02 in ln V), and the shape and atoms relaxed, in the same magnetic order, the pressure changes by +2.47 and −2.26 GPa, which is a bulk modulus of 118 GPa. Each 1% of volume changes a by 0.39% and c by 0.21%.", "The integral of the spin density's size, which is 0.48 μB per atom, changes by −16.99% when squeezed and by +13.29% when stretched, so d ln m/d ln V is 7.57.", "The remaining notes are on the crystal's structure and ground state.", "The crystal lies 67 meV per atom above another structure of this formula, one from our own calculations in space group P6_3/mmc.", "Only some starts reach its moments, and DFT often gives such a metal moments that the real one lacks, so this one's may not be real."]}, "run_times": {"this_property": ["r²SCAN relaxation in a fixed cell, 5 runs (6 atoms, 968 k-points, spin-polarised): from 26 s (3 steps) to 44 s (4 steps) on 16 vCPUs (Intel Xeon), summing to 2.7 min."]}}